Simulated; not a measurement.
{"defect": "a dangling bond on O, backed by two Al", "place": "1.5 Å into the amorphous Al₂O₃ from interface 1, monolayer WSe₂ under amorphous Al₂O₃", "stack": "amorphous Al₂O₃ on monolayer WSe₂", "series": ["the dangling bonds of one stack, in a stack of amorphous Al₂O₃ on monolayer WSe₂"], "model": "The clean cell has 220 atoms and is 13.2 × 11.4 Å in the plane. It repeats 6 Å of monolayer WSe₂ and 13 Å of amorphous Al₂O₃, with no vacuum. The periodic stack alternates unstrained monolayer WSe₂ with amorphous Al₂O₃, whose outermost O atoms are 11 Å apart, across van der Waals gaps. The oxide's faces have 2.7 H atoms per nm², in six hydroxyl groups and one water molecule that is bound to Al. The oxide was melted and quenched alone, between flat walls, on the learned potential NEP89, and then annealed on the learned potential PET-MAD, while a restraint kept the film from polarising along the normal. This one was chosen from 8 that r²SCAN+rVV10 relaxed, by their energies, gaps, built-in fields and odd coordinations. r²SCAN+rVV10 aged it by keeping whichever of 126 local disturbances lowered it, and relaxed its atoms and its period. It is one model of many possible local structures.", "method": "Plane-wave PAW DFT in our DFT code, with waves that fade out about a cutoff of 510 eV and end at 561, the one k-point (¼, ¼, ¼) and 0.01 eV of Gaussian smearing. The meta-GGA r²SCAN and the screened hybrid HSE06 each relaxed all the atoms, at a fixed lattice. In this stack r²SCAN has rVV10 and HSE06 has D3(BJ), and the others have no dispersion. In the model that corrects for periodic images, the sheet has its bulk crystal's permittivities over one layer's spacing, and a further 0.6 Å of vacuum, with smoothed edges, parts it from the insulator on each side. That width was fitted to the far atoms' potentials in 58 charged states of such stacks with glasses, and in five with h-BN. The learned potential PET-MAD, which knows no charge, relaxed 11 starts near this site and proposed 4 forms. Rough neutral single points, and then the relaxed states' orbitals, suggested which charges could be stable with the Fermi level between about -1.6 and 3.0 eV on HSE06's scale below. No charge past ±4 was tried, nor past ±2 in a cell that differs from the clean one only by an O atom or an added H. r²SCAN relaxed the likeliest forms, and some that were built by rule, with the charge 0 or −1. For the bare neutral, HSE06 also had three starts with the O pushed 0.45 Å aside. HSE06 relaxed the lowest of them and further starts, with the charge 0 or −1. Each charge's lowest state was then solved again, in every functional, with a free spin and a search for lower electronic states. A charge counts only if it stays at the defect. Its periodic images are removed by this study's own solution of Komsa and Pasquarello's model, with a Gaussian charge and a fitted dipole between layers of calculated permittivity, lined up at the far atoms. As a check, HSE06 relaxed each state again in a cell of twice the area, without that search. A layer's band edges are calculated apart, in the same functional on a k-mesh, and lined up by the potential at its inner atoms. They are the bulk material's, and lack a thin layer's confinement, though a monolayer's are those of the lone sheet. A crystal's have r²SCAN's shift from spin–orbit coupling, which nothing else has, and a glass's lie in the tails of its bands. No energy has vibrations or temperature.", "known_errors": "Against 10 measured levels of dangling bonds at Si and SiC under SiO₂, HSE06 was 0.58 eV off on average (28% of the gap). That failed our check, as it did no better between like cases than predicting no change. On Si its +1/0 levels were on average 0.31 eV too low (28%), and its 0/−1 levels 0.13 eV too high (12%). On SiC those of a C adatom over a second-layer C, which may not be the measured centre, were 2.01 eV too high (62%). Against 46 measured levels of main-group defects in bulk crystals, placed in the middle of such stacks' channels, HSE06 gave a value for 43, and was 0.13 eV off on average (7% of the gap). That missed our marks, but beat predicting no change between like cases. Against 24 measured levels of transition metals placed likewise, HSE06 was 0.18 eV off on average (13% of the gap). That passed our check. Against 9 measured levels in insulators, which are less surely assigned, HSE06 gave a value for 7, and was 0.54 eV off on average (8% of the insulator's calculated gap), mostly too low. That missed our marks, but beat predicting no change between like cases. Against 36 measured valence offsets at insulators, HSE06 was 0.73 eV off on average (36% of their size), mostly too low. That missed our marks, but beat predicting no change between like cases. HSE06's isotropic hyperfine couplings were a median of 22% from 9 measured ones. That missed our marks, but beat predicting no change between like cases. A 4×4 k-mesh moved r²SCAN's formation energies of seven defects by up to 0.03 eV (about 1%) in a stack on Si that is 12 Å wide, and a Si vacancy's by 0.18 eV (about 5%) in one of 11 Å. The search for forms had one round unless the method says two, and it can miss a lower one, above all in a glass. After one round, a harder search put some charge over 0.1 eV lower in r²SCAN in 18 of 70 random defects, by 0.55 eV on average (19% of those formation energies) and up to 1.3. After two, a third round did so in 8 of 50 others, by 0.47 eV on average (23% of those formation energies) and up to 1.0. A state with fewer than two unpaired electrons had our DFT code's light search for lower electronic states, and its standard one lowered none of 180 such states. In 139 defects, VASP's r²SCAN levels on the same structures differed by 0.02 eV on average (0.8% of the first layer's HSE06 gap).", "notes": ["It was made by taking an H atom off, so its formation energy counts from the passivated site.", "None of the other charges that were tried gave HSE06 a deep level in that range. This cell can't show a shallow level.", "The defect may have further levels in its own layer's wider gap, since a charge whose orbital lies in the bands of monolayer WSe₂ can't be kept on it here."], "conventions": "Edges, levels and orbitals count from each functional's own valence edge of monolayer WSe₂, where that layer comes nearest to the defect. A formation energy has the Fermi level there, and exchanges atoms with H₂ molecules. Atoms keep their numbers in the clean stack. The near atoms' places count from the defect's centre, with z across the layers. Each is at its periodic image nearest that, so a bond may cross the cell's edge. An IAO charge is an atom's charge in our DFT code's intrinsic atomic orbitals.", "the_site_in_the_clean_stack_in_HSE06": {"atoms": [{"atom": "H214", "bonds_angstrom": ["O 0.967"], "iao_charge": 0.39}, {"atom": "O154", "bonds_angstrom": ["H 0.967", "Al 1.776", "Al 1.826"], "bond_angles_degrees": [116.8, 117.3, 120.4], "iao_charge": -0.79}]}, "band_edges_eV": {"HSE06": {"monolayer WSe₂": {"valence": 0.0, "conduction": 1.75}, "amorphous Al₂O₃": {"valence": -2.39, "conduction": 3.05}}, "HISS": {"monolayer WSe₂": {"valence": 0.0, "conduction": 1.82}, "amorphous Al₂O₃": {"valence": -2.99, "conduction": 3.52}}, "TASK": {"monolayer WSe₂": {"valence": 0.0, "conduction": 1.49}, "amorphous Al₂O₃": {"valence": -1.87, "conduction": 4.24}}, "r²SCAN": {"monolayer WSe₂": {"valence": 0.0, "conduction": 1.41}, "amorphous Al₂O₃": {"valence": -1.73, "conduction": 2.56}}}, "lowest held charges as the Fermi level rises through the gap of monolayer WSe₂": {"HSE06": ["−1"], "HISS": ["−1"], "TASK": ["−1"], "r²SCAN": ["−1"]}, "charge_states": [{"charge": "−1", "formation_energy_eV": {"HSE06": 1.44, "HISS": 1.47, "r²SCAN": 1.1}, "in_HSE06": {"net_spin_moment_mu_B": 0, "atoms": [{"atom": "O154", "bonds_angstrom": {"Al55": 1.68, "Al97": 1.723}, "bond_angles_degrees": [116.1], "iao_charge": -0.96, "iao_charge_in_the_clean_stack": -0.79}], "largest_move_of_a_host_atom_angstrom": {"within 5 Å": 0.55, "beyond": 0.17}, "included_correction_for_periodic_images_eV": 0.12, "near_atoms_angstrom": {"O154": [0.0, 0.0, 0.0], "Al55": [1.32, -0.45, 0.94], "Al97": [-1.55, -0.35, 0.66], "O120": [-2.42, 1.2, 0.34], "O210": [0.93, -1.94, 1.83], "O132": [1.57, 0.86, 2.21], "O198": [-1.3, -0.39, 2.52], "O199": [0.13, 2.91, -0.17], "O136": [2.9, -0.34, 0.12], "Al54": [1.08, 2.43, 1.34], "O182": [-2.51, -1.69, 0.36], "O151": [-0.63, 2.27, 2.04], "Al109": [-1.53, 2.76, 0.59], "Se13": [-0.8, -1.24, -3.01], "Se27": [0.85, 1.59, -3.04], "Al83": [-0.35, -1.82, 3.1], "H215": [0.26, 3.78, -0.57]}}, "change of HSE06's formation energy in a cell of twice the area, eV": 0.04}], "charges_tried_and_not_held": {"HSE06": {"0": "a hole lay in the stack's own filled states, wholly or in part"}, "r²SCAN": {"0": "a hole lay in the stack's own filled states, wholly or in part"}}, "agreement_of_the_functionals": {"formation_energies_of_one_sign": "1 of 1"}, "run_times": ["r²SCAN relaxation in our DFT code, 6 runs (219 to 220 atoms): 133 to 387 s each on 16 vCPUs (AMD EPYC, Intel Xeon).", "search of the defect's forms with the learned potential PET-MAD (219 atoms): 173 s on 16 vCPUs (AMD EPYC).", "r²SCAN single point with a search for lower states in our DFT code, 2 runs (219 to 220 atoms): 331 to 364 s each on 16 vCPUs (AMD EPYC).", "r²SCAN rough single points on the proposed forms in our DFT code (219 atoms): 130 s on 16 vCPUs (AMD EPYC).", "HSE06 relaxation in our DFT code, 4 runs (219 to 440 atoms): 34 to 69 s each on one H200.", "HSE06 single point with a search for lower states in our DFT code, 2 runs (219 to 220 atoms): 36 to 45 s each on one H200.", "HSE06 relaxation in our DFT code, 5 runs (219 atoms): 22 to 52 s each on one H100.", "HISS single point with a search for lower states in our DFT code, 2 runs (219 to 220 atoms): 67 to 72 s each on one H100.", "TASK single point with a search for lower states in our DFT code, 2 runs (219 to 220 atoms): 304 to 388 s each on 16 vCPUs (AMD EPYC)."]}